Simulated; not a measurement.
{"formula": "Ti3ZnIn2", "space_group": "P4/mmm", "property": "plasma frequency and Fermi velocity", "method": {"name": "r²SCAN", "program": "The DFT code and BoltzTraP2 26.3.1", "known_error": "In our tests on 28 metals, its plasma frequencies missed the measured ones by 13% in the median and were mostly too high, most of all in the magnets Fe and FeSn, at 1.7 and 2.6 times the measured."}, "notes": ["BoltzTraP2 interpolated the bands from 1156 irreducible k-points. The sums over the Fermi surface are at 300 K, without spin–orbit coupling. The plasma frequency is Drude's, unscreened. All electrons are taken to have one mean free path λ, which isn't calculated. Correlations that make electrons heavier are left out.", "These are the figures of the magnetic order that is given, and can change much with that order.", "The remaining notes are on the crystal's structure and ground state.", "r²SCAN can give a metal moments that are too large, or that the real one lacks, and can choose the wrong order."], "caution": "The crystal's structure or ground state is in some doubt; see the notes after the results.", "structure": {"cell": {"a": 2.942, "c": 12.405}, "sites": [["Ti", "1a", 0, 0, 0], ["Ti", "2g", 0, 0, 0.3526], ["Zn", "1d", 0.5, 0.5, 0.5], ["In", "2h", 0.5, 0.5, 0.1744]], "relaxed_in": "r²SCAN", "starting_structure": "a calculated one from the Alexandria database"}, "values": {"plasma_frequency_eV": 3.7, "rms_fermi_velocity_1e5_m_per_s": 4.62, "resistivity_times_mean_free_path_1e-16_ohm_m2": 17.7, "lowest_plasma_frequency_eV": 1.66, "highest_plasma_frequency_eV": 4.38, "resistivity_times_mean_free_path_along_best_axis_1e-16_ohm_m2": 12.6, "resistivity_times_mean_free_path_along_worst_axis_1e-16_ohm_m2": 88.6, "spin_polarisation_of_current_percent": 5}, "ground_state": {"method": "r²SCAN", "program": "dft", "energy_above_hull_meV_per_atom": 19, "magnetic_order": "ferrimagnetic", "kind_of_order_is_decided_in_this_method": false}, "notes_on_the_results": {"notes": ["The plasma frequency is 4.38 eV in the ab plane and 1.66 along c, with a root mean square of 3.70.", "The resistivity times λ is 12.6 × 10⁻¹⁶ Ω m² in the ab plane and 88.6 along c, with a harmonic mean of 17.7.", "The mean plasma frequency is 2.68 eV for the majority spin and 2.56 eV for the minority spin, which add in squares. In these sums the two spins have 0.26 and 0.18 states per eV and atom, with root-mean-square velocities of 4.38 and 4.93 × 10⁵ m/s. With one relaxation time, the current's spin polarisation is 5%, in favour of the majority spin.", "The remaining notes are on the crystal's structure and ground state.", "The magnetic order is undecided, since the lowest states are too close to rank with confidence."]}, "run_times": {"this_property": ["r²SCAN single point with band energies (6 atoms, 784 k-points, bands at 84 k-points, spin-polarised): 32 s on 4 vCPUs (AMD EPYC).", "r²SCAN single point with band energies, 6 runs (6 atoms, 784 k-points, spin-polarised): from 16 s (bands at 320 k-points) to 35 s (bands at 1,156 k-points) on 16 vCPUs (AMD EPYC), summing to 2.0 min.", "BoltzTraP2, band interpolation and Boltzmann transport, 4 runs (6 atoms): from 9 s (11 bands, 84 irreducible k-points) to 21 s (12 bands, 1,156 irreducible k-points) on 4 vCPUs (Intel Xeon), summing to 65 s.", "Together these used 39 vCPU-minutes."]}}